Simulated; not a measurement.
{"formula": "La2CuPN", "space_group": "P2_1/m", "property": "Bader charges", "method": {"name": "r²SCAN, with Bader's analysis of the density", "program": "our DFT code", "known_error": "In our tests on over 100 crystals, our DFT code's and VASP's mean charges of an element differed by 0.01 e in the median, and by about 0.3 e at most, in perchlorates, where our DFT code's match a calculation with all the electrons."}, "notes": ["A Bader charge is not an oxidation state: in a salt it's usually smaller, and in an alloy it also counts how the atoms share the space.", "Our own script averages the atoms' charges, and gives any maximum of the density on a bond between two like atoms of a non-metal or metalloid to those atoms.", "Electrons between the atoms, as in an electride, count as an atom's unless the density has a maximum there."], "values": {"mean_charges_e": {"La": 1.6, "Cu": -0.02, "P": -1.47, "N": -1.7}, "mean_basin_volumes_Å3": {"La": 21.9, "Cu": 14.6, "P": 27.2, "N": 14.7}}, "structure": {"cell": {"a": 6.526, "b": 3.907, "c": 8.276, "beta": 108.16}, "sites": [["La", "2e", 0.198, 0.25, 0.3856], ["La", "2e", 0.2167, 0.25, 0.9631], ["Cu", "2e", 0.5238, 0.25, 0.7462], ["P", "2e", 0.6781, 0.25, 0.3003], ["N", "2e", 0.8383, 0.25, 0.828]], "relaxed_in": "r²SCAN", "starting_structure": "a calculated one from the Alexandria database"}, "ground_state": {"method": "r²SCAN", "program": "our DFT code", "energy_above_hull_meV_per_atom": 97, "magnetic_order": "none"}, "run_times": {"this_property": ["Our DFT code, r²SCAN single point with Bader charges (10 atoms, 432 k-points): 16 s on 16 vCPUs (AMD EPYC)."]}}